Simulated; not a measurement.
{"formula": "SnS", "space_group": "Cmcm", "property": "surface energy and band edges", "of": {"face": "(0 1 0)", "termination": "Sn, with S at 0.57 Å beneath it as cut"}, "method": {"name": "r²SCAN+rVV10 on a slab, with HSE06 for the band edges that are marked so", "program": "dft", "known_error": "In our tests on ten faces, ionisation energies were on average 0.4 eV off in HSE06 and 0.8 in r²SCAN, and up to 1.1 and 1.7 too low (MgO), and seven faces' affinities 0.3 and 0.4 eV off on average, and up to 0.9 and 1.2; the surface energy is untested."}, "notes": ["Layers, chains or molecules can stay where the learned potential left them, with forces under the limit, so the outer atoms' moves are unsure.", "The cut breaks no bond between nearest neighbours.", "The slab is bare and stoichiometric. A learned potential (PET-OMat) chose its cut and starting positions, from which r²SCAN+rVV10 relaxed it, with its middle held. A reconstruction may have been missed.", "The values leave out spin–orbit coupling."], "caution": "The crystal's structure or ground state is in some doubt; see the notes after the results.", "values": {"surface_energy_J_per_m2": 0.11, "cleavage_energy_meV_per_A2": 14.1, "ionisation_energy_eV": 4.89, "electron_affinity_eV": 4.04, "ionisation_energy_hse06_eV": 5.06, "electron_affinity_hse06_eV": 3.75, "gap_at_face_eV": 0.85, "tensile_surface_stress_averaged_over_directions_N_per_m": -0.1, "outer_atoms_move_out_from_slab_middle_A": {"Sn": 0.0}}, "measured": ["Measured on SnS (Pnma): electron affinity 3.65 eV (single crystal, 300 K, XPS and IPES).", "Measured on SnS (Pnma): ionisation energy 4.71 eV (single crystal, 300 K, XPS)."], "structure": {"cell": {"a": 3.718, "b": 11.409, "c": 5.657}, "sites": [["Sn", "4c", 0, 0.1469, 0.25], ["S", "4c", 0, 0.8034, 0.25]], "relaxed_in": "r²SCAN+rVV10", "starting_structure": "a calculated one from the Materials Project", "slab": {"atoms": 16, "thickness_A": 22.8, "surface_cell": {"a": 3.72, "b": 5.66, "gamma": 90.0}}}, "ground_state": {"method": "r²SCAN+rVV10", "program": "dft", "energy_above_hull_meV_per_atom": 112, "magnetic_order": "none"}, "notes_on_the_results": {"notes": ["The remaining notes are on the crystal's structure and ground state.", "The crystal lies 112 meV per atom above another structure of this formula, a measured one (COD 8104281) in space group Pnma.", "At its size, the gap in r²SCAN+rVV10 is typically 20 to 40% too narrow, by our tests, and can be under half the real one."]}, "run_times": {"this_property": ["The learned potential PET-OMat, first guess at the structure, which DFT may not use (4 atoms): 12 s on 4 vCPUs (AMD EPYC).", "The learned potential PET-OMat, screening and relaxations of candidate slabs, 3 runs (at most 128 atoms): from 22 s (1 face) to 1.7 min (13 faces) on 16 vCPUs, summing to 2.5 min.", "r²SCAN+rVV10 relaxation in a fixed cell, 10 runs (cell with vacuum): from 6 s (16 atoms, 24 k-points, 2 steps) to 61 s (32 atoms, 12 k-points, 11 steps) on 16 vCPUs, summing to 5.0 min.", "r²SCAN+rVV10 single point, 11 runs: from 8 s (4 atoms, 240 k-points) to 45 s (24 atoms, 10 k-points, cell with vacuum) on 4 vCPUs (Intel Xeon), summing to 3.3 min.", "r²SCAN+rVV10 single point, 8 runs (cell with vacuum): from 7 s (12 atoms, 64 k-points) to 52 s (32 atoms, 24 k-points) on 16 vCPUs (Intel Xeon), summing to 3.1 min.", "r²SCAN+rVV10 single point with band energies, 5 runs (cell with vacuum): from 18 s (16 atoms, 40 k-points, bands at 33 k-points) to 69 s (24 atoms, 32 k-points, bands at 32 k-points) on 16 vCPUs (Intel Xeon), summing to 3.4 min.", "r²SCAN+rVV10 single point with band energies (4 atoms, 144 k-points, bands at 1 k-point): 5 s on 4 vCPUs (Intel Xeon).", "HSE06 single point with band energies (4 atoms, 144 k-points, bands at 3 k-points): 12 s on 16 vCPUs (Intel Xeon).", "HSE06 single point, 5 runs (cell with vacuum): from 19 s (12 atoms, 15 k-points) to 1.7 min (24 atoms, 10 k-points) on 16 vCPUs (Intel Xeon), summing to 3.7 min.", "Together these used 5.0 vCPU-hours.", "These runs were for 5 cuts of its faces together."]}}